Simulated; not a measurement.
{"material": "amorphous Si₈₈H₁₂ at 2.281 g/cm³", "nominal_atomic_percent": {"H": 12.0, "Si": 88.0}, "how_its_cells_were_made": "Learned potentials (NEPs) cooled 6 melts of about 109 atoms (starting temperature 2000 to 2200 K) at 4.7 to 74 K/ps, at the stated density. Of several coolings of each, the amorphous one of lowest energy was annealed by the learned potential PET-MAD. The amorphous ones were 6 from NEP89. VASP, in r²SCAN+rVV10 without spin, then relaxed each glass's atoms at 0 K. Springs hindered gas molecules from forming while it was hot. The density is an input. So fast a quench leaves far more dangling bonds than a real film has, and the composition may really crystallise or unmix.", "cells": 6, "density": {"method": "It's an input.", "g_per_cm3": 2.28}, "pressure": {"method": "The static pressure at that density, in r²SCAN+rVV10 by our DFT code.", "known_error": "It was within 1.5 GPa of VASP's in 19 films. It depends on the quench, and isn't a prediction of a deposited film's stress.", "gpa": 2.6}, "thermal_conductivity": {"method": "Calculated by the harmonic theory of Allen and Feldman, in r²SCAN+rVV10 without spin, by our plane-wave PAW DFT code. That relaxed each cell's atoms again at its volume, to 0.003 eV/Å, and found its force constants by perturbation theory, at 500 eV and the k-point (¼, ¼, ¼). They were interpolated to 4×4×4 wavevectors, with the long-ranged forces of the Born charges. Those forces are left out in cells 2, 3, 4, 5 and 6, where the filled and empty levels at that k-point, which may be a defect's, lie within 0.5 eV, and the levels there are smeared by 0.05 eV. A mode's diffusivity sums its couplings to the others by the heat flux, and we gave that sum's delta function a Gaussian's standard deviation of 1.1 to 1.2 meV, which is four spacings of the lower half of the modes. The modes have Bose–Einstein statistics, and the structure is frozen at every temperature. Anharmonicity, the long free paths of sound waves, any electrons' heat and a film's interfaces are left out.", "known_error": "It failed its check, and can read far too low. For 17 films of silicon nitride, silicon and carbon at room temperature, it gave a median 0.7 of the measured value, and 0.4 to 1.0 for eight in ten. It told them apart no better than one constant does. Hydrogenated silicon came out at a third of the measured value, and a bulk diamond-like carbon at under a tenth. Three carbon films read 0.8 to 1.5 at room temperature, and 0.4 to 0.9 at 100 K.", "numerical_tests": "In tests on ten networks' cells, more k-points moved the value at 300 K by 1% or less, and the Born charges' forces by up to 3%. Twice the atoms raised silicon's by 11%. VASP's force constants, with our own sum, agreed within about 1% in one cell.", "cautions": ["Some of these results are doubtful; see the notes after them."], "at_300_k_w_per_m_k": 0.689, "its_standard_error_over_the_cells": 0.02, "by_cell_at_300_k_w_per_m_k": {"1": 0.722, "2": 0.768, "3": 0.685, "4": 0.645, "5": 0.64, "6": 0.675}, "thermal_diffusivity_at_300_k_mm2_per_s": 0.4, "by_temperature_w_per_m_k": {"100 K": 0.42, "150 K": 0.545, "200 K": 0.618, "250 K": 0.662, "300 K": 0.689, "400 K": 0.72, "500 K": 0.735, "600 K": 0.744}, "notes_on_the_results": {"cautions": ["In cells 1 and 2, halving or doubling the Gaussian changes the value at 300 K by 10 to 11%.", "In every cell, halving or doubling the Gaussian changes the value at 100 K by 10 to 17%."]}}, "minimum_thermal_conductivity": {"method": "Cahill and Pohl's formula, for comparison, with the speeds of sound from Voigt's averages of VASP's r²SCAN+rVV10 elastic constants. For those a learned potential proposed how the ions follow a strain.", "known_error": "For 17 films, the value at 300 K was a median 0.75 of the measured one, and 0.55 to 1.5 for eight in ten. It told them apart no better than one constant does.", "longitudinal_and_transverse_speeds_km_per_s": [7.56, 4.27], "at_300_k_w_per_m_k": 1.1, "at_high_temperature_w_per_m_k": 1.3}, "thermodynamics": {"method": "Our harmonic sums over the same r²SCAN+rVV10 modes of our DFT code, at constant volume.", "known_error": "They weren't checked against measurements. They leave out anharmonicity, expansion, the glass transition and the configurational entropy.", "heat_capacity_j_per_g_k": {"100 K": 0.302, "150 K": 0.469, "200 K": 0.598, "250 K": 0.691, "300 K": 0.756, "400 K": 0.835, "500 K": 0.88, "600 K": 0.908}, "vibrational_entropy_at_300_k_j_per_k_and_mole_of_atoms": 19.0, "zero_point_energy_mev_per_atom": 76.3}, "vibrations": {"method": "Our sums over the same harmonic r²SCAN+rVV10 modes and Allen–Feldman diffusivities of our DFT code, with the cells pooled. A participation ratio is 1 where all atoms share a mode's energy equally.", "known_error": "They weren't checked against measurements. In four cells of various glasses, VASP's wavenumbers agreed within about 5 cm⁻¹ (root mean square). So small a cell describes the lowest band poorly, and overstates a localised mode's participation ratio.", "columns": ["per cent of the modes", "their mean diffusivity in mm²/s", "per cent of the conductivity at 300 K", "their mean participation ratio at Γ", "per cent of the infrared intensity at Γ, by the Born charges of cell 1"], "by_wavenumber_per_cm": {"0 to 100": [5.0, 1.218, 20.0, 0.45, 0.3], "100 to 200": [25.9, 0.533, 43.9, 0.52, 2.5], "200 to 300": [9.3, 0.597, 16.3, 0.4, 2.0], "300 to 400": [14.2, 0.305, 11.5, 0.42, 2.4], "400 to 500": [23.8, 0.129, 7.1, 0.36, 5.3], "500 to 600": [12.3, 0.042, 1.0, 0.15, 7.9], "600 to 700": [4.1, 0.017, 0.1, 0.03, 38.9], "700 to 800": [1.0, 0.002, 0.0, 0.02, 6.0], "800 to 900": [0.4, 0.0, 0.0, 0.02, 2.3], "900 to 1000": [0.1, 0.0, 0.0, 0.01, 0.0], "1100 to 1200": [0.2, 0.0, 0.0, 0.01, 0.0], "1400 to 1500": [0.1, 0.0, 0.0, 0.01, 0.0], "1800 to 1900": [0.1, 0.0, 0.0, 0.01, 0.0], "1900 to 2000": [0.1, 0.001, 0.0, 0.01, 7.7], "2000 to 2100": [1.0, 0.001, 0.0, 0.01, 13.6], "2100 to 2200": [2.2, 0.002, 0.0, 0.01, 9.6], "2200 to 2300": [0.5, 0.002, 0.0, 0.01, 1.4]}}, "run_times": ["r²SCAN+rVV10 relaxation, perturbation theory with a field and Allen–Feldman sums in our DFT code (112 atoms): 1,849 s on 16 vCPUs (AMD EPYC).", "r²SCAN+rVV10 relaxation, perturbation theory and Allen–Feldman sums in our DFT code, 5 runs (105 to 112 atoms): 1,366 to 1,653 s each on 16 vCPUs (AMD EPYC)."]}